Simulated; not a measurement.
{"formula": "NaMg2RuH7", "space_group": "P6_3/mmc", "property": "band gap", "method": {"name": "HSE06, without phonons or spin–orbit coupling, but for the values that name the coupling", "program": "dft", "known_error": "In our tests on 13 compounds of Ru, Rh or Os without moments, to which it gave under 2.3 eV, HSE06's gap was always wider than the measured one, by 0.35 eV on average."}, "notes": ["If this gap lies between the filled and the empty d levels of Ru, excitations within that shell can absorb light far below it."], "values": {"band_gap_eV": 4.53, "gap_type": "direct", "valence_top_at": "M", "conduction_bottom_at": "M", "least_direct_gap_eV": 4.53, "band_gap_with_spin_orbit_eV": 4.5}, "structure": {"cell": {"a": 4.643, "c": 11.606}, "sites": [["Na", "2b", 0, 0, 0.25], ["Mg", "4f", "1/3", "2/3", 0.0744], ["Ru", "2a", 0, 0, 0], ["H", "2c", "1/3", "2/3", 0.25], ["H", "12k", 0.1684, 0.3368, 0.5855]], "relaxed_in": "r²SCAN", "starting_structure": "a guess, made by putting other elements into another crystal's structure, and relaxing or resizing it with learned potentials"}, "ground_state": {"method": "r²SCAN", "program": "dft", "energy_above_hull_meV_per_atom": 4, "band_gap_eV": 3.47, "magnetic_order": "none"}, "notes_on_the_results": {"notes": ["The gap with spin–orbit coupling is HSE06's, less the 0.03 eV that the coupling takes from the gap in r²SCAN on this structure."]}, "run_times": {"this_property": ["HSE06 single point with band energies (22 atoms, 32 k-points, bands at 2 k-points): 9 s on 16 vCPUs (AMD EPYC).", "r²SCAN+SOC single point with band energies (22 atoms, 50 k-points, with a search for the band edges over many further k-points): 6 s on 16 vCPUs (AMD EPYC).", "Together these used 4.0 vCPU-minutes.", "Of these, the runs added for a study of the band edges with spin–orbit coupling (methods run: r²SCAN+SOC) used 96 vCPU-seconds.", "A calculation may also rest on runs that weren't added for it."]}}